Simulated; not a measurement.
{"property": "binding energies and charge levels of a defect pair", "host": "litharge-type SnO", "formula": "SnO", "space_group": "P4/nmm", "defect": "F on a site of O next to a vacancy of O", "symbol": "F_O–v_O", "method": "The defects' values and the gaps are calculated by DFT, and not measured. The main ones are the hybrid HSE06's, with r²SCAN's beside them where those were obtained. The program is the DFT code, a plane-wave PAW code, at 420 eV, with one mean-value k-point in each supercell. In every functional the cell is held at r²SCAN's lattice, and the host's sites and the distances between them are r²SCAN's. At each charge r²SCAN relaxed many starts in the small cell (sites, bonds made or broken, spins and random moves), and the best of those in the main cell. HSE06 then relaxed the best few at the charges that might be stable, with further starts where a carrier might settle on one atom. Charged cells have Kumagai and Oba's correction (Phys. Rev. B 89, 195205), by our own code, with the static permittivity. Band edges are the perfect crystal's in the same functional, a hybrid's from a coarse mesh plus r²SCAN's change to a fine one, and they aren't shifted to the measured gap. As a check of the size, r²SCAN's lowest structures were relaxed again in the large cell. There is no spin–orbit coupling, dispersion term or vibrational energy. Each run's spin is collinear and fixed. Open shells with no net spin were tried only on dangling bonds in a covalent crystal, or where some moments had turned over by themselves. Holes on separate anions were mostly tried only with parallel spins, so their net spin is undecided.", "known_error": "Against 60 measured levels of pairs, most of them in Si and none a deep one in an oxide, this method's HSE06 missed by 0.09 eV on average and by at most 0.42, so close levels or spins may be in the wrong order, and 14 of the 60 came out metastable or at or beyond a band's edge. Against 18 measured binding energies HSE06 missed by 0.21 eV on average and by at most 0.74, nearly always binding too strongly. Other functionals' values weren't checked against measurements. Levels in wide-gap oxides and nitrides are probably less sure, since they move with the share of exact exchange. The large cell moved about 95% of r²SCAN's levels and bindings by 0.09 eV or less, though it tends to move a layered host's further. Searching 61 defects again, with three times the random moves, found a lower state in HSE06 for 5 of them, by 0.2 to 0.5 eV, and at 7 of 183 stable charges.", "definitions": "The two parts are nearest neighbours of their kinds of site, and an interstitial lies beside its partner or on an atom beside it. A binding energy is the separate parts' energy less the pair's, so it's positive where they attract. At a fixed charge the parts share it in the cheapest way that their counted states allow, which may leave a hole (h⁺) or an electron (e⁻) to the crystal. At a given Fermi level each has its own stable charge, and electrons come and go at that level. A neutral defect is the lowest of its neutral state and its charged ones with their carriers given to the crystal, at the band's edge or self-trapped. Each charge has the lowest sites, shape and spin that were found for it, so a level may join states on unlike sites. Levels are thermodynamic. Stable charges, structures and unlabelled values are HSE06's. A level at or just beyond an edge is of a localised state, and may lie inside the real gap, above all where HSE06's is too narrow. Another functional's values are for the same charges, from its own valence band, and may lie outside its own gap. They're left out where no such state was obtained in it, or its lowest isn't counted. A state isn't counted if a carrier has over 30% of its weight spread on the far half of the atoms, so shallow, hydrogen-like levels are missing, and such a donor or acceptor shows as charged across the gap. Nor is one in which the host breaks down at an extreme charge, by joining its anions with more holes than the parts bring or by further atoms leaving their sites, though most that have a milder charge's shape do count, as do most pairs with v_O at +2. Such states weren't searched in full. A state's energy is its cell's less the perfect cell's, with its electrons exchanged at the valence band's top and no reservoir for its atoms. Its nearest atoms are in Å from its middle. An atom's moment is the spin in its share of the cell, which can be a neighbour's dangling bond's. A small v is a vacancy.", "notes_with_values_in_HSE06_unless_they_name_another_method": [], "band_gap_eV": {"HSE06": 0.61, "r2SCAN": 0.37}, "binding_energies": {"at_fixed_charge": [{"reaction": "F_O(+1) + v_O(+2) → F_O–v_O(+3)", "binding_eV": {"HSE06": -0.17, "r2SCAN": -0.22, "r2SCAN_in_the_large_cell": -0.23}}, {"reaction": "F_O(+1) + v_O(0) → F_O–v_O(+1)", "binding_eV": {"HSE06": -0.01, "r2SCAN": -0.01, "r2SCAN_in_the_large_cell": -0.01}}], "by_fermi_level_in_HSE06": [{"fermi_level": "the valence band's top", "reaction": "F_O(+1) + v_O(+2) → F_O–v_O(+3)", "binding_eV": {"HSE06": -0.17}}, {"fermi_level": "mid-gap", "reaction": "F_O(+1) + v_O(0) → F_O–v_O(+1)", "binding_eV": {"HSE06": -0.01}}, {"fermi_level": "the conduction band's bottom", "reaction": "F_O(+1) + v_O(0) → F_O–v_O(+1)", "binding_eV": {"HSE06": -0.01}}], "between_neutral_defects_in_HSE06": {"binding_eV": {"HSE06": -0.01}, "with_their_carriers_in_the_crystal": ["F_O–v_O(+1)", "F_O(+1)"]}}, "stable_charges_in_HSE06": [3, 1], "charge_transition_levels": [{"transition": "(+3/+1)", "above_valence_band_eV": {"HSE06": 0.19, "r2SCAN": -0.06, "r2SCAN_in_the_large_cell": -0.05}, "below_conduction_band_in_HSE06_eV": 0.42}], "levels_of_metastable_charges_between": [{"transition": "(+3/+2)", "above_valence_band_eV": {"HSE06": 0.36, "r2SCAN": 0.07}, "below_conduction_band_in_HSE06_eV": 0.25}, {"transition": "(+2/+1)", "above_valence_band_eV": {"HSE06": 0.03, "r2SCAN": -0.18}, "below_conduction_band_in_HSE06_eV": 0.59}], "parts_alone": {"F_O": {"stable_charges_in_HSE06": [1], "charge_transition_levels": []}, "v_O": {"stable_charges_in_HSE06": [2, 0], "charge_transition_levels": [{"transition": "(+2/0)", "above_valence_band_eV": {"HSE06": 0.28, "r2SCAN": 0.05, "r2SCAN_in_the_large_cell": 0.06}, "below_conduction_band_in_HSE06_eV": 0.34}], "levels_of_metastable_charges_between": [{"transition": "(+2/+1)", "above_valence_band_eV": {"HSE06": 0.35, "r2SCAN": 0.09, "r2SCAN_in_the_large_cell": 0.12}, "below_conduction_band_in_HSE06_eV": 0.26}, {"transition": "(+1/0)", "above_valence_band_eV": {"HSE06": 0.2, "r2SCAN": 0.0, "r2SCAN_in_the_large_cell": 0.01}, "below_conduction_band_in_HSE06_eV": 0.41}]}}, "states": [{"method": "HSE06", "charge": 3, "stable_for_fermi_levels_eV": [0.0, 0.19], "net_spin_μB": 0, "structure": "One F lies between the sites, with 2 Sn at 2.17 Å. A 4-fold site of O is empty, 1.34 Å from the F. A 4-fold site of O is empty, 1.35 Å from the F. The two empty sites are 2.69 Å apart.", "energy_eV": {"HSE06": 327.06}, "of_which_Kumagai_Oba_correction_eV": 0.571, "nearest_atoms": ["F 0.00 0.00 0.00", "Sn 1.13 1.22 -1.39", "Sn -1.14 -1.22 1.39", "O 2.64 -2.57 0.00", "O -2.64 2.58 0.00", "Sn 2.99 -0.87 1.21", "Sn -3.00 0.87 -1.21", "Sn -0.97 3.06 1.21", "Sn 0.96 -3.06 -1.21", "O 0.78 2.85 -0.10", "O -0.78 -2.85 0.10", "O 2.77 0.92 -0.11", "O -2.78 -0.92 0.11"], "next_state_found": {"method": "HSE06", "higher_by_eV": {"HSE06": 0.08}, "net_spin_μB": 0, "structure": "One F lies between the sites, with 2 Sn at 2.16 to 2.17 Å. A 4-fold site of O is empty, 1.39 Å from the F. A 4-fold site of O is empty, 1.31 Å from the F. The two empty sites are 2.69 Å apart."}}, {"method": "HSE06", "charge": 2, "stable_for_fermi_levels_eV": null, "net_spin_μB": 1, "structure": "One F lies 0.52 Å from a 4-fold site of O, with 4 Sn at 2.24 to 2.68 Å and 2 O at 2.69 Å. A 4-fold site of O is empty, 2.17 Å from the F. Its largest moments, in μB, are 0.23 on Sn and 0.21 on Sn.", "energy_eV": {"HSE06": 327.423}, "of_which_Kumagai_Oba_correction_eV": 0.235}, {"method": "HSE06", "charge": 1, "stable_for_fermi_levels_eV": [0.19, 0.61], "net_spin_μB": 0, "structure": "One F lies on a 4-fold site of O, with 4 Sn at 2.29 to 2.44 Å and 3 O at 2.57 to 2.62 Å. A 4-fold site of O is empty, 2.82 Å from the F.", "energy_eV": {"HSE06": 327.45}, "of_which_Kumagai_Oba_correction_eV": 0.045, "nearest_atoms": ["F 1.00 1.00 0.01", "Sn 0.85 -1.15 1.15", "Sn -1.13 0.85 -1.18", "Sn -2.91 -0.99 1.14", "Sn -0.98 -2.92 -1.15", "Sn 2.95 0.92 -1.18", "Sn 0.90 2.97 1.17", "O 2.80 2.83 -0.01", "O 2.74 -0.95 -0.01", "O -0.95 2.75 -0.03", "O -2.88 -2.87 -0.01", "O -2.94 0.89 -0.05", "O 0.93 -2.97 0.02"]}, {"method": "HSE06", "charge": 0, "stable_for_fermi_levels_eV": null, "net_spin_μB": 1, "structure": "One F lies 0.75 Å from a 4-fold site of O, with 3 Sn at 2.22 to 2.36 Å and 2 O at 2.49 to 2.61 Å. A 4-fold site of O is empty, 3.17 Å from the F. Of the host's other atoms, these have drawn apart: Sn–O from 2.22 to 3.08 Å. Its largest moments, in μB, are 0.33 on Sn.", "energy_eV": {"HSE06": 328.345}, "of_which_Kumagai_Oba_correction_eV": 0}, {"method": "HSE06", "charge": -1, "stable_for_fermi_levels_eV": null, "net_spin_μB": 0, "structure": "One F lies between the sites, with 3 Sn at 2.20 to 2.37 Å and 2 O at 2.46 to 2.62 Å. A 4-fold site of O is empty, 3.49 Å from the F. A 4-fold site of O is empty, 1.18 Å from the F. The two empty sites are 2.69 Å apart. Of the host's other atoms, these have drawn apart: Sn–O from 2.22 to 3.20 Å.", "energy_eV": {"HSE06": 328.94}, "of_which_Kumagai_Oba_correction_eV": 0.122}], "search": {"charges_tried": [-3, -2, -1, 0, 1, 2, 3], "r2SCAN_relaxations_in_the_small_cell": 322, "r2SCAN_relaxations_in_the_main_cell": 44, "HSE06_relaxations": 15}, "host_crystal": {"lattice": "relaxed in r²SCAN", "primitive_cell_Å": ["3.8076 0.0000 0.0000", "0.0000 3.8076 0.0000", "0.0000 0.0000 4.9395"], "atoms_Å": ["Sn 0.9519 0.9519 1.1471", "Sn 2.8557 2.8557 3.7924", "O 2.8557 0.9519 0.0000", "O 0.9519 2.8557 0.0000"], "static_permittivity_in_r2SCAN_xx_yy_zz": [20.8, 20.8, 11.6], "supercells": {"small": {"atoms": 72, "nearest_image_Å": 11.3}, "main": {"atoms": 120, "nearest_image_Å": 13, "matrix": [[-1, -2, 2], [2, 1, 2], [-2, 3, 0]], "k_point": [0.23, -0.23, -0.25]}, "large": {"atoms": 240, "nearest_image_Å": 17}}}, "run_times": ["search of many r²SCAN relaxations, four at a time, in the small cell, 12 runs (71 to 72 atoms): 539 to 1,605 s each on 16 vCPUs (AMD EPYC).", "r²SCAN relaxation, in the main cell, 45 runs: 53 to 353 s each on 8 vCPUs (AMD EPYC).", "HSE06 band edges, in the primitive cell (4 atoms): 7 s on 32 vCPUs (AMD EPYC).", "r²SCAN band edges, in the primitive cell, 2 runs (4 atoms): 6 to 8 s each on 32 vCPUs (AMD EPYC).", "HSE06 relaxation, in the main cell, 16 runs: 6 to 16 s each on one H100.", "r²SCAN relaxation, in the large cell, 4 runs: 5 to 7 s each on one H100."]}